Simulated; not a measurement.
{"formula": "Al2O3", "space_group": "R-3c", "property": "sound speeds, the Debye temperature, and rough estimates of the thermal conductivity", "method": {"name": "Christoffel's equation for sound, starting from the crystal as relaxed in PBEsol", "program": "dft", "run_in": "PBEsol", "by_quantity": ["Debye temperature, longitudinal speed of sound, transverse speed of sound: PBEsol, from the elastic constants"], "in_general": "The elastic constants, from strained cells in the ground state's own method, give the speeds and the Debye temperature. Cahill's model gives the conductivity of a glass, and Slack's formula a rough one for the crystal, with no scattering calculated and the anharmonicity guessed from Poisson's ratio. In our test on 51 measured crystals, with r²SCAN's elastic constants, Slack's was typically off by a factor of 2.6, either way. The ground state's own program gives the stresses. Our own scripts fit the elastic constants to them, and apply the published formulas."}, "structure": {"cell": {"a": 4.774, "c": 13.014}, "sites": [["Al", "12c", 0, 0, 0.1479], ["O", "18e", 0.3058, 0, 0.25]], "relaxed_in": "PBEsol", "starting_structure": "a measured one from the Crystallography Open Database"}, "values": {"longitudinal_sound_speed_of_a_polycrystal_in_km/s": 10.62, "shear_sound_speed_of_a_polycrystal_in_km/s": 6.22, "Debye_mean_of_the_sound_speeds_in_km/s": 6.88, "highest_sound_speed_in_any_direction_in_km/s": 10.96, "lowest_sound_speed_in_any_direction_in_km/s": 5.7, "acoustic_impedance_of_a_polycrystal_in_MRayl": 42.0, "Debye_temperature_from_the_elastic_constants_in_K": 1002, "least_lattice_thermal_conductivity_at_300_K_by_Cahill's_model_in_W/(m_K)": 1.79, "lattice_thermal_conductivity_at_300_K_by_Slack's_formula_in_W/(m_K)": 46.3}, "notes_on_the_results": {"notes": ["Sound, from the elastic constants by the DFT code's PBEsol: in a polycrystal 10.62 km/s lengthwise and 6.22 in shear, from a bulk modulus of 242 GPa, a shear modulus of 153 GPa and a density of 3.95 g/cm³. Its acoustic impedance is 42.0 MRayl.", "The three waves' speeds in km/s are 10.86, 6.52 and 5.70 along a; 10.85, 5.98 and 5.98 along c. Over all directions they range from 5.70 to 10.96.", "Debye temperature: 1002 K, from a mean speed of 6.88 km/s, which is over the single crystal's directions and weights the slowest waves most.", "Cahill's model gives 1.79 W/(m K) at 300 K for the conductivity that its lattice would have as a glass, which is roughly the least that it could have.", "Slack's formula gives 46 W/(m K) at 300 K, for 10 atoms in the primitive cell and a Grüneisen parameter of 1.45, which is only guessed from Poisson's ratio, 0.24. No scattering of phonons was calculated."]}, "run_times": {"this_calculation": ["PBEsol relaxation in a fixed cell for the elastic constants, 4 runs (10 atoms, 6×6×6 k-mesh): from 13 s to 33 s (both of those: 5 steps) on 4 vCPUs (Intel Xeon), summing to 1.7 min."]}}